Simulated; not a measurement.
{"formula": "NH4Br", "space_group": "P4/nmm", "property": "effective masses", "method": {"name": "r²SCAN+rVV10 without spin–orbit coupling or phonons, as the bare bands' conductivity masses, averaged over each edge's carriers at 300 K", "program": "The DFT code and BoltzTraP2 26.3.1", "known_error": "We have no test on crystals of molecules, whose masses depend strongly on the functional, and whose real carriers often hop as small polarons."}, "notes": ["A carrier's mass is the harmonic mean over directions.", "The distance to the next band is the least at one k-point, among the states within 0.1 eV of the edge.", "The remaining notes are on the crystal's structure and ground state.", "In a crystal of molecules, the gap in r²SCAN+rVV10 was typically 35 to 45% narrower than by G₀W₀ in our tests."], "values": {"electron_mass_mₑ": 0.35, "electron_masses_by_direction_mₑ": {"in the ab plane": 0.34, "along c": 0.36}, "electron_density_of_states_mass_mₑ": 0.34, "effective_density_of_conduction_states_at_300_K_per_cm3": 5e+18, "conduction_bottom_at": "Γ", "distance_to_the_next_conduction_band_eV": 1.19, "hole_mass_mₑ": 1.9, "hole_masses_by_direction_mₑ": {"in the ab plane": 3.6, "along c": 0.99}, "hole_density_of_states_mass_mₑ": 5.1, "effective_density_of_valence_states_at_300_K_per_cm3": 2.9e+20, "valence_top_at": "Γ", "distance_to_the_next_valence_band_eV": 0.0}, "structure": {"origin_choice": 2, "cell": {"a": 5.664, "c": 4.016}, "sites": [["N", "2a", 0.75, 0.25, 0], ["H", "8i", 0.25, 0.601, 0.1482], ["Br", "2c", 0.25, 0.25, 0.4785]], "relaxed_in": "r²SCAN+rVV10", "starting_structure": "a calculated one from the Materials Project"}, "ground_state": {"method": "r²SCAN+rVV10", "program": "dft", "energy_above_hull_meV_per_atom": 0, "magnetic_order": "none"}, "run_times": {"this_property": ["r²SCAN+rVV10 single point with band energies, 2 runs (12 atoms, 72 k-points): 3 s (bands at 1 k-point) and 5 s (bands at 54 k-points) on 4 vCPUs (Intel Xeon).", "r²SCAN+rVV10 single point with band energies, 5 runs (12 atoms, 72 k-points): from 3 s (bands at 247 k-points) to 6 s (bands at 148 k-points) on 16 vCPUs, summing to 22 s.", "BoltzTraP2, band interpolation and Boltzmann transport (12 atoms, 5 bands, 686 irreducible k-points): 28 s on 4 vCPUs (AMD EPYC).", "Together these used 8.3 vCPU-minutes."]}}